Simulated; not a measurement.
{"formula": "Na3CrSiO4(CO3)", "space_group": "P2_1/m", "property": "effective masses", "method": {"name": "r²SCAN+U without spin–orbit coupling or phonons, as the bare bands' conductivity masses, averaged over each edge's carriers at 300 K", "program": "The DFT code and BoltzTraP2 26.3.1"}, "notes": ["A carrier's mass is the harmonic mean over directions.", "The distance to the next band is the least at one k-point, among the states within 0.1 eV of the edge.", "The masses are averaged over magnetic domains.", "The moments are held in their order, which a real crystal may have lost at 300 K. Another order, even of nearly the same energy, can halve or double a heavy mass.", "Values are capped at 50 mₑ. A heavier mass is only rough, and the interpolation's noise can make it far too light.", "These masses can depend strongly on the U, and with the same U two codes differed by a quarter in one of our tests. Real carriers in such a crystal may hop as small polarons, which are left out.", "The remaining notes are on the crystal's structure and ground state.", "In our tests on oxides, the gap in r²SCAN with a U missed measured ones by 0.5 eV on average, and was about as often too wide as too narrow.", "r²SCAN+U can choose the wrong magnetic order, or give one to a crystal that really has none."], "caution": "Some of these results are doubtful; see the notes after them.", "values": {"electron_mass_mₑ": "over 50", "electron_masses_by_direction_mₑ": {"normal to the bc plane": "over 50", "along b": "over 50", "along c": "over 50"}, "electron_density_of_states_mass_mₑ": 17, "effective_density_of_conduction_states_at_300_K_per_cm3": 1.8e+21, "distance_to_the_next_conduction_band_of_its_spin_eV": 0.04, "hole_mass_mₑ": 40, "hole_masses_by_direction_mₑ": {"along b": 21, "along a": 38, "normal to the ab plane": "over 50"}, "hole_density_of_states_mass_mₑ": 17, "effective_density_of_valence_states_at_300_K_per_cm3": 1.7e+21, "distance_to_the_next_valence_band_of_its_spin_eV": 0.05}, "structure": {"cell": {"a": 5.162, "b": 6.544, "c": 8.801, "beta": 91.79}, "sites": [["Na", "2e", 0.2227, 0.25, 0.0886], ["Na", "4f", 0.2614, 0.5156, 0.7213], ["Cr", "2e", 0.7853, 0.25, 0.6602], ["Si", "2e", 0.2827, 0.25, 0.4214], ["C", "2e", 0.7132, 0.25, 0.9391], ["O", "2e", 0.1244, 0.25, 0.5771], ["O", "2e", 0.5181, 0.25, 0.8428], ["O", "2e", 0.5937, 0.25, 0.466], ["O", "2e", 0.6843, 0.25, 0.0817], ["O", "2e", 0.9408, 0.25, 0.8813], ["O", "4f", 0.2161, 0.0525, 0.3133]], "relaxed_in": "r²SCAN+U (U = 1 eV on Cr)", "starting_structure": "a calculated one from the Materials Project"}, "ground_state": {"method": "r²SCAN+U", "program": "dft", "energy_above_hull_meV_per_atom": 16, "magnetic_order": "antiferromagnetic"}, "notes_on_the_results": {"notes": ["Electrons: 97 mₑ normal to the bc plane, 230 along b and 270 along c, with a harmonic mean of 160. Their density-of-states mass, with all bands and valleys, is 17.3 mₑ. At the edge's own wavevector, the next band of its spin lies 0.08 eV higher. Among the states within 0.1 eV of the edge, that vertical distance falls to about 0.04 eV.", "Holes: 21.1 mₑ along b, 37.7 along a and 1900 normal to the ab plane, with a harmonic mean of 40.4. Their density-of-states mass, with all bands and valleys, is 16.7 mₑ. At the edge's own wavevector, the next band of its spin lies 0.07 eV lower. Among the states within 0.1 eV of the edge, that vertical distance falls to about 0.05 eV.", "The magnetic cell is twice as large as the crystal's primitive cell. That folds the bands, so the next band can be the same one, brought from another wavevector."], "on_the_method": {"known_error": "We have no test on magnets or on bands as narrow as its electrons' and holes', whose masses depend strongly on the functional and the U, and whose real carriers often hop as small polarons."}}, "run_times": {"this_property": ["r²SCAN+U single point with band energies, 4 runs (52 atoms, 72 k-points, spin-polarised): from 2.4 min (bands at 50 k-points) to 13 min (bands at 320 k-points) on 16 vCPUs (Intel Xeon), summing to 24 min.", "BoltzTraP2, band interpolation and Boltzmann transport (52 atoms, 20 bands, 105 irreducible k-points): 4 s on 4 vCPUs (AMD EPYC).", "Together these used 6.4 vCPU-hours."]}}